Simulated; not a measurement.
{"what": "the N 1s XPS line, atom by atom", "series": ["the N 1s line in this stack, by the atom's bonds and depth, with typical atoms of the commonest and the most unlike bondings", "the N 1s line of N in each bonding at an interface, from that of the TiN electrode there, by the stack"], "stack": "amorphous HfO₂ between TiN(001) electrodes with 5.2 more O per nm²", "model": "The clean cell has 301 atoms and an area of 116 Å², with sides of 10.8 and 10.8 Å. It repeats the electrode and the oxide with no vacuum, so it's a shorted capacitor with two interfaces, whose outer planes of metal are 20.0 Å apart. The electrode is 5 atomic planes of rock-salt TiN(001). It has r²SCAN's lattice. The oxide has 6 O atoms beyond its formula for each interface. So thin a glass lies partly in layers along the electrodes. In r²SCAN this glass's bands lie about 0.3 eV higher in its middle than near its faces, which a charged defect feels. The learned potential PET-MAD melted the oxide and cooled it over 19 ps to its bulk's density, with springs that kept the electrode whole and the layers from mixing. r²SCAN took the lowest of 3 such stacks, tried 14 local disturbances on it (none of the last round lowered it by over 0.06 eV), and relaxed its atoms and period. It is one model, and a real interface has many structures. A barrier comes from a straight line through the oxide's inner potentials, extended towards the metal, though in a glass they can bend. ", "method": "XPS binding energies by ΔSCF in VASP 6.6.1, with plane waves to 420 eV and PAW potentials, in the meta-GGA r²SCAN, the meta-GGA LAK and the GGA PBEsol, each self-consistent. A binding energy is the total energy with one core electron taken from one atom, less the ground state's, with the atoms held. The valence electrons relax about the hole. The hole is spherical and has no spin, and the other core electrons are frozen, so there are no multiplets, spin–orbit splittings, satellites or widths. The structures were relaxed beforehand in our DFT code's r²SCAN. The runs have the one k-point (¼, ¼, 0), 0.2 eV of Gaussian smearing and no spin. The electron goes to the Fermi level, so the cell stays neutral. The hole's periodic images are removed by this study's own model of a Gaussian charge between grounded plates, with the oxide's calculated optical permittivity. The metal's electrons screen the hole, partly on its own atom, whose gain is counted in the bands within about 1 eV of the Fermi level. Holes are made only in the metal and within about 5.5 Å of it, since in so small a cell a further one and its images can pull the oxide's conduction band down to the Fermi level. The PAW files are Hf_sv_GW, N, O and Ti_sv. Where mixing didn't settle, a run went on by direct minimisation, and any error from FEXCP is that first try's.", "known_errors": "Against measurements, this study's HSE06 values (r²SCAN's at metals) were off on average by 0.32 eV (28.4%) in 55 shifts of atoms at interfaces or defects (with the right sign in 50 of the 51 of 0.3 eV or more), 0.33 eV (12.1%) in 16 shifts between layers (with the right sign in 16 of the 16 of 0.3 eV or more) and 0.42 eV (42% of a typical shift of 1 eV) in 38 lines counted from another element's or from a metal's Fermi level. Our marks are 25% with nine right signs in ten for each of the first two groups, and 0.5 eV for the third. By those, the first misses. Without GeO₂'s values, whose miss led us to change Ge's PAW file, the first group was 0.29 eV (26.6%) off, and the first misses. 49 more measured values have no calculated one. A measured peak's assignment to a bonding is itself often inferred, and some were measured on another shell, as Ga's and Ge's 3d. As a test of the frozen core, HSE06's shifts between gas molecules were set against all-electron ΔSCF in PySCF: N 1s was, on average over 5 shifts, 0.07 eV (2%) off. The oxide's binding energies include this model's interface dipole, and are probably too high: against 18 measurements, such stacks' barriers for electrons in our DFT code's HSE06 were 0.8 eV off on average (25%) with oxidised interfaces and 1.3 eV (42%) with stoichiometric ones, mostly too low. In r²SCAN, in two stacks on Ru, a 4 × 4 mesh of k-points lowered the metal's line by 0.12 to 0.13 eV, which can be most of a metal atom's shift, and six of the oxide's by up to 0.06 eV (6% of a shift of 1 eV). In four stacks, twice the area moved eight of the oxide's lines by −0.07 to +0.12 eV. It raised most those whose hole draws part of an electron into the oxide, as happens where the barrier is low. ", "conventions": "A shift is positive where the binding energy is higher, and counts from a layer's mean line in the clean stack: N 1s from that of the electrode. A mean line is that of the layer's regular inner atoms, with their mean initial state and the mean screening of up to three of them. In the oxide they are those 3 to 5.5 Å from the metal, which screens them more than it would a thick film, and so unevenly that this zero is uncertain by a few tenths of an eV. A shift's initial-state part is that of the core's Kohn–Sham level in the ground state, and its final-state part is the rest, which comes from how the hole is screened. Each binding energy is calculated as a difference from the same line in a gas, and put on an absolute scale by the measured N 1s at 405.56 eV in NH₃ (as given in Huang, J. Chem. Theory Comput., 20, 7990, 2024). A shift uses no measured value. Bader charges are our DFT code's, in r²SCAN, without the hole. Atoms keep their numbers in the clean stack. A depth counts from the plane that divides two layers, which an interface's own atoms can lie on either side of.", "mean_lines": [{"line": "N 1s", "layer": "electrode", "inner_atoms": 13, "of_which_a_hole_counts_in_the_mean": 1, "shift_eV": "the zero", "N 1s binding energy from the Fermi level, eV": {"r²SCAN": 397.29, "LAK": 397.24, "PBEsol": 397.5}, "standard_deviation_of_their_initial_state_shifts_in_PBEsol_eV": 0.02}], "atoms_with_a_hole": [{"atom": "N62", "place": "4.3 Å into the electrode from the electrode's outer plane at interface 1", "bonds_angstrom": {"Ti96": 2.097, "Ti44": 2.104, "Ti74": 2.112, "Ti66": 2.119, "Ti73": 2.119, "Ti67": 2.125}, "bader_charge": -1.85, "N 1s shift, eV": {"r²SCAN": -0.01, "LAK": -0.01, "PBEsol": -0.01}, "parts_of_PBEsol's_shift_eV": {"initial_state": -0.01, "final_state": 0.0}, "N 1s binding energy from the Fermi level, eV": {"r²SCAN": 397.28, "LAK": 397.23, "PBEsol": 397.49}}, {"atom": "N91", "place": "2.1 Å into the electrode from the electrode's outer plane at interface 1", "bonds_angstrom": {"Ti96": 2.079, "Ti101": 2.091, "Ti102": 2.121, "Ti95": 2.125, "Ti73": 2.139, "Ti125": 2.322}, "bader_charge": -1.79, "N 1s shift, eV": {"r²SCAN": -0.34, "LAK": -0.36, "PBEsol": -0.31}, "parts_of_PBEsol's_shift_eV": {"initial_state": -0.24, "final_state": -0.07}, "N 1s binding energy from the Fermi level, eV": {"r²SCAN": 396.95, "LAK": 396.88, "PBEsol": 397.19}}, {"atom": "N107", "place": "in the electrode's outer plane at interface 1", "bonds_angstrom": {"Ti87": 2.044, "Ti118": 2.064, "Ti109": 2.158, "Ti117": 2.166, "Ti110": 2.167}, "bader_charge": -1.68, "N 1s shift, eV": {"r²SCAN": -0.91, "LAK": -0.94, "PBEsol": -0.86}, "parts_of_PBEsol's_shift_eV": {"initial_state": -0.75, "final_state": -0.11}, "N 1s binding energy from the Fermi level, eV": {"r²SCAN": 396.38, "LAK": 396.3, "PBEsol": 396.64}}, {"atom": "N11", "place": "in the electrode's outer plane at interface 2", "bonds_angstrom": {"Ti5": 2.102, "Ti45": 2.112, "Ti26": 2.152, "Ti22": 2.183, "Ti15": 2.203, "Hf171": 2.66}, "bader_charge": -1.73, "N 1s shift, eV": {"r²SCAN": -0.7, "LAK": -0.74, "PBEsol": -0.66}, "parts_of_PBEsol's_shift_eV": {"initial_state": -0.54, "final_state": -0.12}, "N 1s binding energy from the Fermi level, eV": {"r²SCAN": 396.58, "LAK": 396.5, "PBEsol": 396.84}}, {"atom": "N37", "place": "2.2 Å into the electrode from the electrode's outer plane at interface 2", "bonds_angstrom": {"Ti41": 2.064, "Ti48": 2.074, "Ti42": 2.079, "Ti29": 2.085, "Ti71": 2.135}, "bader_charge": -1.74, "N 1s shift, eV": {"r²SCAN": -0.56, "LAK": -0.59, "PBEsol": -0.52}, "parts_of_PBEsol's_shift_eV": {"initial_state": -0.41, "final_state": -0.11}, "N 1s binding energy from the Fermi level, eV": {"r²SCAN": 396.73, "LAK": 396.65, "PBEsol": 396.98}}], "agreement_of_the_functionals_on_those_shifts": {"margin": 0.1, "all methods": {"on_each_atom's_sign": {"agree": 4, "disagree": 0, "too_close_to_tell": 1}, "on_each_pair's_order": {"agree": 10, "disagree": 0}}, "LAK against r²SCAN": {"on_each_atom's_sign": {"agree": 4, "disagree": 0, "too_close_to_tell": 1}, "on_each_pair's_order": {"agree": 10, "disagree": 0}, "mean_difference": -0.024, "mean_absolute_difference_as_percent_of_the_mean_size": 4.8, "mean_absolute_difference_in_changes_between_atoms_as_percent_of_their_mean_size": 4.2}, "PBEsol against r²SCAN": {"on_each_atom's_sign": {"agree": 4, "disagree": 0, "too_close_to_tell": 1}, "on_each_pair's_order": {"agree": 10, "disagree": 0}, "mean_difference": 0.032, "mean_absolute_difference_as_percent_of_the_mean_size": 6.3, "mean_absolute_difference_in_changes_between_atoms_as_percent_of_their_mean_size": 5.1}}, "PBEsol's initial-state shifts of all the N atoms, with no hole": [{"layer": "electrode", "bonded_to": "five Ti and one Hf", "atoms": 6, "mean_eV": -0.56, "range_eV": [-0.67, -0.47]}, {"layer": "electrode", "bonded_to": "five Ti", "atoms": 21, "mean_eV": -0.75, "range_eV": [-0.91, -0.41]}, {"layer": "electrode", "bonded_to": "six Ti", "atoms": 38, "mean_eV": -0.16, "range_eV": [-0.37, 0.03]}], "median minutes for one hole on 32 CPUs, with each functional starting from the last one's orbitals": {"PBEsol": 14.8, "r²SCAN": 12.1, "LAK": 10.9}, "run_times": ["single points of the ground state in VASP, in PBEsol, then r²SCAN, then LAK (301 atoms): 3,814 s on 32 vCPUs (AMD EPYC).", "single points with a core hole in VASP, in PBEsol, then r²SCAN, then LAK, 5 runs (301 atoms): 1,269 to 6,973 s each on 32 vCPUs (AMD EPYC, Intel Xeon)."]}